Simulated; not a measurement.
{"material": "amorphous Mg₀.₆Ga₀.₄O₁.₂ on monolayer WSe₂", "family": "amorphous insulators on monolayer channels", "design": {"channel": "WSe2", "host": "Mg", "guest": "Ga", "share": 0.4, "nitrogen": 0}, "what": "one cell of amorphous Mg₀.₆Ga₀.₄O₁.₂", "formula": "Ga24Mg36O72", "method": "Quenched from the melt with the learned potential PET-MAD, which also gave the vibrations, and relaxed with its cell in r²SCAN (our DFT code). The gap with vibrations is from one snapshot, so its difference from the gap at rest is noisy. A gap is at Γ. It passes over one filled level for every 20 anions, and up to as many empty ones that are spread over fewer than ten atoms. The optical permittivity is from r²SCAN in VASP.", "check_against_measurements": {"summary": "This method failed its check, against 20 barriers for holes by photoemission on MoS₂ and WS₂ of one or more layers. A change of insulator was 1.31 eV off (root mean square), where 0.5 was allowed and predicting no change gives 1.28. The values were 1.0 eV off, and the worst, one each of TiO₂ and ZnO, 2.5 eV. Three changes of channel on silica were 0.95 eV off, against 0.57. Six conduction edges by internal photoemission were from 0.4 eV too low to 1.4 eV too high. These figures are from before hydrogen was tethered to the anions in the melt. The channel's gap, which the barrier for electrons subtracts, is unchecked, as are the density, the permittivity and the bonds.", "properties": {}}, "caveats": ["By our own rule, a cell is partly crystallised if its cations' strongest Bragg peak is over half a perfect crystal's. Glassy ones have 0.15 to 0.4 of it, and some lie between.", "The hybrid's gaps of these glasses can miss those of real films by about 2 eV either way. Silica's is 9.9 eV against a measured 8.9 (Afanas'ev and Stesmans, 2000)."], "quench_ps": 13.8, "partly_crystallised": false, "density_g_cm3": 3.828, "optical_permittivity_zz": 3.039, "gap_ev": {"r2scan": 3.175, "hse06": 4.251, "dielectric_dependent_pbe0": 5.743, "dielectric_dependent_pbe0_with_vibrations": 5.601}, "cations": {"Ga": {"anions_around": 4.125, "median_bond_angstrom": 1.859}, "Mg": {"anions_around": 4.833, "median_bond_angstrom": 2.046}}, "largest_force_left_ev_angstrom": 0.035, "structure_from_learned_potential": {"lattice_angstrom": [[11.75, 0.0, 0.0], [0.0, 11.75, 0.0], [0.0, 0.0, 11.75]], "sites_fractional": [["Ga", 0.9812, 0.2375, 0.8125], ["Ga", 0.1824, 0.0235, 0.5279], ["Mg", 0.6249, 0.5277, 0.6441], ["O", 0.8148, 0.7165, 0.0878], ["O", 0.8643, 0.7526, 0.5015], ["Ga", 0.7387, 0.8396, 0.8373], ["Mg", 0.0944, 0.4456, 0.3979], ["Ga", 0.0419, 0.7298, 0.8167], ["Mg", 0.8817, 0.9074, 0.5874], ["O", 0.9082, 0.2274, 0.4328], ["O", 0.1989, 0.8436, 0.2368], ["Ga", 0.1975, 0.3209, 0.9288], ["O", 0.4329, 0.1345, 0.1204], ["O", 0.9852, 0.0862, 0.8666], ["O", 0.7469, 0.9844, 0.5106], ["O", 0.3244, 0.2786, 0.6664], ["O", 0.0203, 0.4661, 0.1152], ["O", 0.4084, 0.5371, 0.3963], ["Mg", 0.057, 0.0927, 0.037], ["Mg", 0.47, 0.6949, 0.4302], ["Ga", 0.0606, 0.9087, 0.2857], ["O", 0.5557, 0.0171, 0.3304], ["Mg", 0.5527, 0.3718, 0.362], ["O", 0.0003, 0.7494, 0.299], ["O", 0.987, 0.8097, 0.6903], ["Ga", 0.4018, 0.5173, 0.2418], ["Mg", 0.0546, 0.9662, 0.765], ["O", 0.1056, 0.3108, 0.3083], ["O", 0.7454, 0.8908, 0.694], ["Mg", 0.6557, 0.3951, 0.1271], ["O", 0.8631, 0.3061, 0.8871], ["Mg", 0.8473, 0.673, 0.6583], ["O", 0.1401, 0.1687, 0.5092], ["Ga", 0.3361, 0.0952, 0.0043], ["Mg", 0.3833, 0.5044, 0.995], ["Mg", 0.6685, 0.0499, 0.6735], ["Mg", 0.6381, 0.84, 0.5683], ["Mg", 0.093, 0.5613, 0.0037], ["O", 0.5678, 0.2719, 0.2111], ["O", 0.5871, 0.6922, 0.6461], ["Ga", 0.719, 0.0137, 0.3672], ["Ga", 0.9805, 0.6705, 0.432], ["O", 0.1206, 0.9009, 0.447], ["O", 0.9562, 0.5537, 0.7082], ["Mg", 0.6651, 0.622, 0.1657], ["Ga", 0.5988, 0.2663, 0.5886], ["O", 0.2046, 0.0285, 0.0237], ["O", 0.4166, 0.7884, 0.2917], ["O", 0.0991, 0.2632, 0.0394], ["Mg", 0.267, 0.5989, 0.476], ["Mg", 0.9644, 0.7959, 0.0374], ["Mg", 0.9233, 0.3158, 0.0562], ["O", 0.7075, 0.5262, 0.0204], ["Ga", 0.8926, 0.1756, 0.5783], ["Mg", 0.8968, 0.5126, 0.2156], ["Ga", 0.3821, 0.4065, 0.6128], ["O", 0.1852, 0.5698, 0.3177], ["Ga", 0.4395, 0.2921, 0.1053], ["O", 0.3872, 0.786, 0.7575], ["O", 0.8915, 0.1374, 0.0662], ["Mg", 0.5855, 0.0228, 0.9326], ["O", 0.4737, 0.5876, 0.8584], ["O", 0.557, 0.2032, 0.7279], ["Ga", 0.4774, 0.0606, 0.4687], ["O", 0.6869, 0.4235, 0.7657], ["O", 0.7079, 0.3733, 0.4137], ["Mg", 0.7738, 0.7597, 0.3587], ["O", 0.8146, 0.3677, 0.1791], ["O", 0.7743, 0.538, 0.5772], ["Ga", 0.5874, 0.1141, 0.1947], ["Ga", 0.8415, 0.064, 0.9373], ["O", 0.7458, 0.1278, 0.2677], ["Mg", 0.3998, 0.8845, 0.8851], ["Ga", 0.4237, 0.7581, 0.1355], ["O", 0.955, 0.2935, 0.6649], ["O", 0.0782, 0.8544, 0.9032], ["O", 0.5813, 0.8501, 0.8754], ["Mg", 0.6046, 0.481, 0.897], ["O", 0.3302, 0.3885, 0.1677], ["O", 0.9445, 0.5181, 0.391], ["O", 0.1497, 0.4329, 0.5552], ["O", 0.6169, 0.7745, 0.418], ["Mg", 0.3228, 0.629, 0.7686], ["O", 0.5842, 0.766, 0.1414], ["O", 0.0082, 0.0577, 0.3048], ["O", 0.9624, 0.0455, 0.6296], ["O", 0.325, 0.7605, 0.5071], ["O", 0.3325, 0.0022, 0.4648], ["O", 0.427, 0.0469, 0.8811], ["Mg", 0.1854, 0.8649, 0.0537], ["Mg", 0.5664, 0.8561, 0.2833], ["O", 0.9659, 0.6417, 0.9254], ["O", 0.7646, 0.8988, 0.2641], ["Mg", 0.7105, 0.2566, 0.8012], ["Mg", 0.1412, 0.7995, 0.5917], ["Mg", 0.7981, 0.2754, 0.3172], ["O", 0.5173, 0.3892, 0.0065], ["O", 0.3719, 0.6118, 0.1211], ["O", 0.5235, 0.2088, 0.4633], ["Mg", 0.4055, 0.196, 0.7892], ["Mg", 0.2909, 0.8615, 0.3743], ["O", 0.636, 0.0116, 0.0872], ["O", 0.1311, 0.2758, 0.7976], ["O", 0.2268, 0.4753, 0.9414], ["O", 0.5612, 0.4956, 0.2299], ["O", 0.8187, 0.9044, 0.9562], ["Mg", 0.849, 0.4282, 0.6982], ["O", 0.7428, 0.2038, 0.6285], ["Mg", 0.8773, 0.0357, 0.1965], ["Mg", 0.3699, 0.8836, 0.6177], ["O", 0.116, 0.705, 0.0808], ["Ga", 0.1413, 0.6902, 0.2312], ["Ga", 0.8124, 0.625, 0.9591], ["O", 0.1046, 0.6537, 0.5236], ["O", 0.532, 0.4097, 0.5688], ["Mg", 0.1527, 0.3677, 0.165], ["O", 0.5232, 0.9697, 0.5941], ["O", 0.3359, 0.5478, 0.6283], ["Ga", 0.5314, 0.7212, 0.7871], ["O", 0.7692, 0.6036, 0.299], ["Ga", 0.0956, 0.5475, 0.6467], ["Ga", 0.7827, 0.5069, 0.426], ["Mg", 0.7183, 0.8599, 0.0969], ["O", 0.7561, 0.6832, 0.8212], ["O", 0.3515, 0.8394, 0.0291], ["Ga", 0.0504, 0.1874, 0.379], ["O", 0.1624, 0.6539, 0.7491], ["O", 0.7141, 0.0923, 0.8508], ["O", 0.2047, 0.9443, 0.6636], ["O", 0.3364, 0.2468, 0.9433], ["O", 0.0017, 0.9303, 0.1308], ["Mg", 0.1541, 0.2844, 0.6316]]}, "structure_after_r2scan": {"lattice_angstrom": [[11.764, -0.018, 0.236], [-0.018, 11.575, 0.178], [0.236, 0.178, 11.795]], "sites_fractional": [["Ga", 0.9846, 0.2474, 0.8072], ["Ga", 0.1806, 0.0212, 0.5248], ["Mg", 0.6254, 0.5278, 0.6517], ["O", 0.8223, 0.7124, 0.096], ["O", 0.8606, 0.7528, 0.5014], ["Ga", 0.7346, 0.8406, 0.8399], ["Mg", 0.0982, 0.445, 0.3915], ["Ga", 0.038, 0.7282, 0.8133], ["Mg", 0.8779, 0.9084, 0.586], ["O", 0.9094, 0.2301, 0.4291], ["O", 0.2051, 0.8473, 0.2355], ["Ga", 0.2016, 0.3328, 0.9145], ["O", 0.4315, 0.1355, 0.1123], ["O", 0.9843, 0.0922, 0.8582], ["O", 0.743, 0.9831, 0.5094], ["O", 0.3256, 0.2691, 0.6486], ["O", 0.0243, 0.468, 0.1177], ["O", 0.4042, 0.5196, 0.4072], ["Mg", 0.0578, 0.0943, 0.0221], ["Mg", 0.4645, 0.6868, 0.4354], ["Ga", 0.0639, 0.9074, 0.2852], ["O", 0.556, 0.0152, 0.3336], ["Mg", 0.5461, 0.3811, 0.3703], ["O", 0.0086, 0.7459, 0.2968], ["O", 0.9787, 0.8069, 0.6888], ["Ga", 0.3823, 0.5181, 0.251], ["Mg", 0.0483, 0.9651, 0.7587], ["O", 0.1117, 0.3092, 0.3043], ["O", 0.7403, 0.8971, 0.697], ["Mg", 0.6538, 0.3948, 0.1309], ["O", 0.865, 0.3181, 0.8798], ["Mg", 0.8464, 0.6721, 0.6629], ["O", 0.1399, 0.169, 0.5029], ["Ga", 0.3379, 0.1074, 0.9946], ["Mg", 0.3859, 0.5022, 0.0046], ["Mg", 0.6596, 0.0529, 0.6737], ["Mg", 0.635, 0.8414, 0.5724], ["Mg", 0.0995, 0.5667, 0.0048], ["O", 0.5654, 0.2682, 0.219], ["O", 0.5934, 0.6934, 0.6582], ["Ga", 0.7182, 0.0098, 0.3663], ["Ga", 0.9776, 0.6705, 0.4326], ["O", 0.1222, 0.8986, 0.4449], ["O", 0.9536, 0.5517, 0.7151], ["Mg", 0.6617, 0.6184, 0.1742], ["Ga", 0.6153, 0.2718, 0.5719], ["O", 0.207, 0.0337, 0.0068], ["O", 0.4156, 0.7802, 0.2952], ["O", 0.1003, 0.2687, 0.0266], ["Mg", 0.2632, 0.5877, 0.4888], ["Mg", 0.9714, 0.7961, 0.0371], ["Mg", 0.922, 0.3211, 0.0512], ["O", 0.7057, 0.529, 0.0265], ["Ga", 0.8979, 0.1782, 0.5771], ["Mg", 0.8961, 0.5198, 0.2141], ["Ga", 0.3888, 0.4035, 0.6057], ["O", 0.204, 0.5676, 0.3124], ["Ga", 0.4432, 0.2925, 0.1195], ["O", 0.3792, 0.7806, 0.7649], ["O", 0.8922, 0.1391, 0.0604], ["Mg", 0.5801, 0.0185, 0.9427], ["O", 0.4729, 0.5844, 0.8685], ["O", 0.5589, 0.2016, 0.7121], ["Ga", 0.4748, 0.0631, 0.4716], ["O", 0.6821, 0.4238, 0.7729], ["O", 0.7048, 0.3642, 0.4217], ["Mg", 0.7667, 0.7539, 0.3658], ["O", 0.8135, 0.3717, 0.1795], ["O", 0.7777, 0.5329, 0.5823], ["Ga", 0.5919, 0.1125, 0.1982], ["Ga", 0.8384, 0.0679, 0.9351], ["O", 0.7492, 0.1271, 0.265], ["Mg", 0.3932, 0.8878, 0.8836], ["Ga", 0.4268, 0.7598, 0.1375], ["O", 0.9604, 0.2964, 0.6576], ["O", 0.0741, 0.8545, 0.8965], ["O", 0.5765, 0.8478, 0.8792], ["Mg", 0.6067, 0.4852, 0.9049], ["O", 0.3254, 0.3894, 0.1626], ["O", 0.9461, 0.5165, 0.3879], ["O", 0.1567, 0.4393, 0.5472], ["O", 0.6099, 0.7716, 0.4252], ["Mg", 0.3121, 0.6127, 0.785], ["O", 0.5871, 0.7657, 0.1454], ["O", 0.007, 0.0553, 0.304], ["O", 0.9645, 0.0431, 0.6227], ["O", 0.3201, 0.7541, 0.5116], ["O", 0.3323, 0.0013, 0.4615], ["O", 0.4315, 0.0496, 0.876], ["Mg", 0.1893, 0.8722, 0.0569], ["Mg", 0.564, 0.8532, 0.2875], ["O", 0.9702, 0.6385, 0.9305], ["O", 0.7666, 0.8945, 0.266], ["Mg", 0.6962, 0.2556, 0.7969], ["Mg", 0.1415, 0.7922, 0.5929], ["Mg", 0.7982, 0.2738, 0.3173], ["O", 0.5218, 0.3849, 0.0134], ["O", 0.3685, 0.6145, 0.1251], ["O", 0.5253, 0.212, 0.4617], ["Mg", 0.4068, 0.1918, 0.773], ["Mg", 0.2902, 0.8592, 0.3759], ["O", 0.6375, 0.0095, 0.0928], ["O", 0.129, 0.3054, 0.7864], ["O", 0.236, 0.4907, 0.9297], ["O", 0.5496, 0.4946, 0.233], ["O", 0.8162, 0.9052, 0.955], ["Mg", 0.8481, 0.4243, 0.7145], ["O", 0.7495, 0.2051, 0.6287], ["Mg", 0.8827, 0.0354, 0.1945], ["Mg", 0.3642, 0.8766, 0.6204], ["O", 0.123, 0.7092, 0.08], ["Ga", 0.1523, 0.6907, 0.2284], ["Ga", 0.816, 0.6268, 0.9655], ["O", 0.099, 0.6514, 0.5202], ["O", 0.5404, 0.4154, 0.5677], ["Mg", 0.1511, 0.3616, 0.1563], ["O", 0.516, 0.9682, 0.5967], ["O", 0.3393, 0.5417, 0.6407], ["Ga", 0.5233, 0.7207, 0.7939], ["O", 0.7626, 0.5974, 0.3074], ["Ga", 0.0907, 0.5428, 0.6472], ["Ga", 0.7865, 0.4981, 0.4339], ["Mg", 0.7247, 0.8582, 0.1024], ["O", 0.764, 0.6846, 0.828], ["O", 0.3573, 0.8488, 0.0354], ["Ga", 0.051, 0.1845, 0.3761], ["O", 0.159, 0.6562, 0.7378], ["O", 0.7082, 0.097, 0.8583], ["O", 0.2001, 0.9405, 0.6612], ["O", 0.3356, 0.2535, 0.919], ["O", 0.0095, 0.9323, 0.1273], ["Mg", 0.1588, 0.2855, 0.6211]]}, "run_times": ["r²SCAN and HSE06 on the channel in our DFT code, 2 runs (3 to 12 atoms): 24 to 45 s each on 16 vCPUs (AMD EPYC, Intel Xeon).", "melt, quench and vibrations of the glass with PET-MAD, 6 runs (132 atoms): 2,598 to 3,046 s each on 4 vCPUs (AMD EPYC).", "r²SCAN relaxation of the glass in our DFT code, 6 runs (132 atoms): 172 to 951 s each on 16 vCPUs (AMD EPYC, Intel Xeon).", "levels of the glass in our DFT code, once with HSE06 and twice with dielectric-dependent PBE0, 6 runs (132 atoms): 370 to 1,791 s each on 16 vCPUs (AMD EPYC, Intel Xeon).", "melt and quench of the film with PET-MAD, 16 runs (166 atoms): 1,949 to 3,165 s each on 4 vCPUs (AMD EPYC).", "relaxation of the sheet on the film with PET-MAD and D3, 16 runs (202 atoms): 520 to 749 s each on 4 vCPUs (AMD EPYC).", "r²SCAN+rVV10 relaxation of the stack in our DFT code, 16 runs (202 atoms): 81 to 193 s each on 16 vCPUs (AMD EPYC, Intel Xeon)."]}